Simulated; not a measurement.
{"formula": "La4SbTe2S", "space_group": "P2/m", "property": "Bader charges", "method": {"name": "r²SCAN+rVV10, with Bader's analysis of the density", "program": "our DFT code", "known_error": "In our tests on over 100 crystals, our DFT code's and VASP's mean charges of an element differed by 0.01 e in the median, and by about 0.3 e at most, in perchlorates, where our DFT code's match a calculation with all the electrons."}, "notes": ["Sites are numbered by element in the order of the structure's list, and are given only where an element's atoms differ by 0.05 e or more.", "A Bader charge is not an oxidation state: in a salt it's usually smaller, and in an alloy it also counts how the atoms share the space.", "Our own script averages the atoms' charges, and gives any maximum of the density on a bond between two like atoms of a non-metal or metalloid to those atoms.", "Electrons between the atoms, as in an electride, count as an atom's unless the density has a maximum there.", "The values leave out spin–orbit coupling."], "values": {"mean_charges_e": {"La": 1.53, "Sb": -1.73, "Te": -1.39, "S": -1.61}, "charges_of_unlike_sites_e": {"Te1": -1.36, "Te2": -1.43}, "mean_basin_volumes_Å3": {"La": 24.3, "Sb": 41.9, "Te": 42.7, "S": 30.5}}, "structure": {"cell": {"a": 7.737, "b": 4.446, "c": 7.848, "beta": 108.97}, "sites": [["La", "2m", 0.2741, 0, 0.7785], ["La", "2n", 0.2597, 0.5, 0.2318], ["Sb", "1a", 0, 0, 0], ["Te", "1f", 0, 0.5, 0.5], ["Te", "1g", 0.5, 0, 0.5], ["S", "1e", 0.5, 0.5, 0]], "relaxed_in": "r²SCAN+rVV10", "starting_structure": "a calculated one from the Alexandria database"}, "ground_state": {"method": "r²SCAN+rVV10", "program": "our DFT code", "energy_above_hull_meV_per_atom": 38, "magnetic_order": "none"}, "run_times": {"this_property": ["Our DFT code, r²SCAN+rVV10 single point with Bader charges (8 atoms, 336 k-points): 22 s on 16 vCPUs (AMD EPYC)."]}}